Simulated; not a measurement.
{"series": "A free film of a compound in the phase tetragonal (P4₂/nmc) with (100) faces, 8 layers of cations thick, at its crystal's own lattice, with 3 × (HF taken up) on each face of the cell", "what_changes": "the compound", "about": "These values are gathered from the members' own records, and the series may have further members that aren't given here. A pair of members is compared in the methods that have both. The methods disagree on it if two put it in opposite orders, each by more than any stated margin, and it's otherwise too close to tell if one is within that margin. Signs are counted likewise. A percentage is null where the mean size is within the margin. Agreement between methods doesn't show that they're right.", "quantities": [{"quantity": "the mean surface energy of its two faces, against free HF at 0 K, in J/m²", "methods_and_checks": ["Single points, in VASP unless another code is named, on r²SCAN+rVV10 structures that the learned potential PET-MAD searched, at 0 K with static nuclei. One-shot HSE06 is HSE06's energy and levels on r²SCAN+rVV10's orbitals, without self-consistency. It hasn't been checked against measurements. A search with twice the effort, from another seed, found a lower form, by over 0.02 J/m², in 3 of 34 films with an ending or moved ions that keep their phase. The largest gain was 0.09 J/m², or 8% of their mean surface energy. The records give the forms so found, but a film with no such start may have missed as much."], "members": [{"member": "HfO2", "note": "A film that we count as having left this phase is 0.14 J/m² lower in r²SCAN+rVV10. Any faces with which it leaves its phase are passed over, so its faces needn't be those that it has at other thicknesses. It was cut through a plane of cations, which left at least one face grooved or stepped, with its outer plane only partly filled. Its layers here are equal groups of cations in order of their heights as cut, and one may span two planes. It lies on another cut of the crystal than the one that breaks the fewest bonds, on which it ended higher or left its phase. Like films may lie on either cut, and a difference between them can be mainly due to that.", "r²SCAN+rVV10": -0.867, "r²SCAN": -0.988, "PBEsol": -0.858, "LDA": -1.046, "one-shot HSE06": -0.871}, {"member": "ZrO2", "note": "A film that we count as having left this phase is 0.05 J/m² lower in r²SCAN+rVV10. It was cut through a plane of cations, which left at least one face grooved or stepped, with its outer plane only partly filled. Its layers here are equal groups of cations in order of their heights as cut, and one may span two planes. It lies on another cut of the crystal than the one that breaks the fewest bonds, on which it ended higher or left its phase. Like films may lie on either cut, and a difference between them can be mainly due to that.", "r²SCAN+rVV10": -0.829, "r²SCAN": -0.938, "PBEsol": -0.814, "LDA": -0.996, "one-shot HSE06": -0.838}, {"member": "Hf0.5Zr0.5O2", "note": "A film that we count as having left this phase is 0.11 J/m² lower in r²SCAN+rVV10. Any faces with which it leaves its phase are passed over, so its faces needn't be those that it has at other thicknesses. It was cut through a plane of cations, which left at least one face grooved or stepped, with its outer plane only partly filled. Its layers here are equal groups of cations in order of their heights as cut, and one may span two planes. It lies on another cut of the crystal than the one that breaks the fewest bonds, on which it ended higher or left its phase. Like films may lie on either cut, and a difference between them can be mainly due to that. The bare film that its change counts from lies on another cut of the crystal, so that change includes rearranging the film from one cut to the other. The bare film that its change counts from is only metastable, 0.30 J/m² over one that has left the phase, in r²SCAN+rVV10.", "r²SCAN+rVV10": -0.85, "r²SCAN": -0.964, "PBEsol": -0.837, "LDA": -1.021, "one-shot HSE06": -0.855}], "agreement": {"margin": 0.02, "all methods": {"on_each_member's_sign": {"agree": 3, "disagree": 0}, "on_each_pair's_order": {"agree": 1, "disagree": 0, "too_close_to_tell": 2}}, "r²SCAN against r²SCAN+rVV10": {"on_each_member's_sign": {"agree": 3, "disagree": 0}, "on_each_pair's_order": {"agree": 2, "disagree": 0, "too_close_to_tell": 1}, "mean_difference": -0.115, "mean_absolute_difference_as_percent_of_the_mean_size": 13.5, "mean_absolute_difference_in_changes_between_members_as_percent_of_their_mean_size": 31.6}, "PBEsol against r²SCAN+rVV10": {"on_each_member's_sign": {"agree": 3, "disagree": 0}, "on_each_pair's_order": {"agree": 2, "disagree": 0, "too_close_to_tell": 1}, "mean_difference": 0.0123, "mean_absolute_difference_as_percent_of_the_mean_size": 1.5, "mean_absolute_difference_in_changes_between_members_as_percent_of_their_mean_size": 15.8}, "LDA against r²SCAN+rVV10": {"on_each_member's_sign": {"agree": 3, "disagree": 0}, "on_each_pair's_order": {"agree": 2, "disagree": 0, "too_close_to_tell": 1}, "mean_difference": -0.172, "mean_absolute_difference_as_percent_of_the_mean_size": 20.3, "mean_absolute_difference_in_changes_between_members_as_percent_of_their_mean_size": 31.6}, "one-shot HSE06 against r²SCAN+rVV10": {"on_each_member's_sign": {"agree": 3, "disagree": 0}, "on_each_pair's_order": {"agree": 1, "disagree": 0, "too_close_to_tell": 2}, "mean_difference": -0.006, "mean_absolute_difference_as_percent_of_the_mean_size": 0.7, "mean_absolute_difference_in_changes_between_members_as_percent_of_their_mean_size": 13.2}}}, {"quantity": "the film's energy over the compound's usual crystal, against free HF at 0 K, in meV per cation", "methods_and_checks": ["Single points, in VASP unless another code is named, on r²SCAN+rVV10 structures that the learned potential PET-MAD searched, at 0 K with static nuclei. One-shot HSE06 is HSE06's energy and levels on r²SCAN+rVV10's orbitals, without self-consistency. It hasn't been checked against measurements. A search with twice the effort, from another seed, found a lower form, by over 0.02 J/m², in 3 of 34 films with an ending or moved ions that keep their phase. The largest gain was 0.09 J/m², or 8% of their mean surface energy. The records give the forms so found, but a film with no such start may have missed as much."], "members": [{"member": "HfO2", "note": "A film that we count as having left this phase is 0.14 J/m² lower in r²SCAN+rVV10. Any faces with which it leaves its phase are passed over, so its faces needn't be those that it has at other thicknesses. It was cut through a plane of cations, which left at least one face grooved or stepped, with its outer plane only partly filled. Its layers here are equal groups of cations in order of their heights as cut, and one may span two planes. It lies on another cut of the crystal than the one that breaks the fewest bonds, on which it ended higher or left its phase. Like films may lie on either cut, and a difference between them can be mainly due to that.", "r²SCAN+rVV10": -120.9, "r²SCAN": -135.8, "PBEsol": -111.2, "LDA": -185.6, "one-shot HSE06": -94.6}, {"member": "ZrO2", "note": "A film that we count as having left this phase is 0.05 J/m² lower in r²SCAN+rVV10. It was cut through a plane of cations, which left at least one face grooved or stepped, with its outer plane only partly filled. Its layers here are equal groups of cations in order of their heights as cut, and one may span two planes. It lies on another cut of the crystal than the one that breaks the fewest bonds, on which it ended higher or left its phase. Like films may lie on either cut, and a difference between them can be mainly due to that.", "r²SCAN+rVV10": -181.1, "r²SCAN": -194.0, "PBEsol": -159.0, "LDA": -236.0, "one-shot HSE06": -148.0}, {"member": "Hf0.5Zr0.5O2", "note": "A film that we count as having left this phase is 0.11 J/m² lower in r²SCAN+rVV10. Any faces with which it leaves its phase are passed over, so its faces needn't be those that it has at other thicknesses. It was cut through a plane of cations, which left at least one face grooved or stepped, with its outer plane only partly filled. Its layers here are equal groups of cations in order of their heights as cut, and one may span two planes. It lies on another cut of the crystal than the one that breaks the fewest bonds, on which it ended higher or left its phase. Like films may lie on either cut, and a difference between them can be mainly due to that. The bare film that its change counts from lies on another cut of the crystal, so that change includes rearranging the film from one cut to the other. The bare film that its change counts from is only metastable, 0.30 J/m² over one that has left the phase, in r²SCAN+rVV10.", "r²SCAN+rVV10": -151.3, "r²SCAN": -165.3, "PBEsol": -135.4, "LDA": -211.1, "one-shot HSE06": -121.8}], "agreement": {"margin": 3.0, "all methods": {"on_each_member's_sign": {"agree": 3, "disagree": 0}, "on_each_pair's_order": {"agree": 3, "disagree": 0}}, "r²SCAN against r²SCAN+rVV10": {"on_each_member's_sign": {"agree": 3, "disagree": 0}, "on_each_pair's_order": {"agree": 3, "disagree": 0}, "mean_difference": -13.9, "mean_absolute_difference_as_percent_of_the_mean_size": 9.2, "mean_absolute_difference_in_changes_between_members_as_percent_of_their_mean_size": 3.3}, "PBEsol against r²SCAN+rVV10": {"on_each_member's_sign": {"agree": 3, "disagree": 0}, "on_each_pair's_order": {"agree": 3, "disagree": 0}, "mean_difference": 15.9, "mean_absolute_difference_as_percent_of_the_mean_size": 10.5, "mean_absolute_difference_in_changes_between_members_as_percent_of_their_mean_size": 20.6}, "LDA against r²SCAN+rVV10": {"on_each_member's_sign": {"agree": 3, "disagree": 0}, "on_each_pair's_order": {"agree": 3, "disagree": 0}, "mean_difference": -59.8, "mean_absolute_difference_as_percent_of_the_mean_size": 39.6, "mean_absolute_difference_in_changes_between_members_as_percent_of_their_mean_size": 16.3}, "one-shot HSE06 against r²SCAN+rVV10": {"on_each_member's_sign": {"agree": 3, "disagree": 0}, "on_each_pair's_order": {"agree": 3, "disagree": 0}, "mean_difference": 29.6, "mean_absolute_difference_as_percent_of_the_mean_size": 19.6, "mean_absolute_difference_in_changes_between_members_as_percent_of_their_mean_size": 11.3}}}, {"quantity": "the film's gap, in eV", "methods_and_checks": ["Single points, in VASP unless another code is named, on r²SCAN+rVV10 structures that the learned potential PET-MAD searched, at 0 K with static nuclei. One-shot HSE06 is HSE06's energy and levels on r²SCAN+rVV10's orbitals, without self-consistency. The crystals' ionisation energies in HSE06, one-shot or self-consistent, against 9 from photoemission on oxides and GaN: 7% off on average (our mark is 10%), and 3 are too large in size; the changes between them are 71% off (mark 50%), and 24 of 27 go the right way. This missed our marks. A search with twice the effort, from another seed, found a lower form, by over 0.02 J/m², in 3 of 34 films with an ending or moved ions that keep their phase. The largest gain was 0.09 J/m², or 8% of their mean surface energy. The records give the forms so found, but a film with no such start may have missed as much. With hydrogen on the faces, the levels depend on which of several nearly tied arrangements is lowest. In 33 of our first 94 watered films with several forms, those within 0.1 eV of each other differed by over 0.5 eV in the vacuum's step, and by up to 1.9 eV, or 30% of an ionisation energy. One-shot gaps are wider than self-consistent ones by 10% in TiO2, 32% in CeO2, and within 5% of them in our other compounds that had both."], "members": [{"member": "HfO2", "note": "A film that we count as having left this phase is 0.14 J/m² lower in r²SCAN+rVV10. Any faces with which it leaves its phase are passed over, so its faces needn't be those that it has at other thicknesses. It was cut through a plane of cations, which left at least one face grooved or stepped, with its outer plane only partly filled. Its layers here are equal groups of cations in order of their heights as cut, and one may span two planes. It lies on another cut of the crystal than the one that breaks the fewest bonds, on which it ended higher or left its phase. Like films may lie on either cut, and a difference between them can be mainly due to that.", "r²SCAN+rVV10": 5.16, "one-shot HSE06": 6.38}, {"member": "ZrO2", "note": "A film that we count as having left this phase is 0.05 J/m² lower in r²SCAN+rVV10. It was cut through a plane of cations, which left at least one face grooved or stepped, with its outer plane only partly filled. Its layers here are equal groups of cations in order of their heights as cut, and one may span two planes. It lies on another cut of the crystal than the one that breaks the fewest bonds, on which it ended higher or left its phase. Like films may lie on either cut, and a difference between them can be mainly due to that.", "r²SCAN+rVV10": 4.75, "one-shot HSE06": 5.99}, {"member": "Hf0.5Zr0.5O2", "note": "A film that we count as having left this phase is 0.11 J/m² lower in r²SCAN+rVV10. Any faces with which it leaves its phase are passed over, so its faces needn't be those that it has at other thicknesses. It was cut through a plane of cations, which left at least one face grooved or stepped, with its outer plane only partly filled. Its layers here are equal groups of cations in order of their heights as cut, and one may span two planes. It lies on another cut of the crystal than the one that breaks the fewest bonds, on which it ended higher or left its phase. Like films may lie on either cut, and a difference between them can be mainly due to that. The bare film that its change counts from lies on another cut of the crystal, so that change includes rearranging the film from one cut to the other. The bare film that its change counts from is only metastable, 0.30 J/m² over one that has left the phase, in r²SCAN+rVV10.", "r²SCAN+rVV10": 4.84, "one-shot HSE06": 6.1}], "agreement": {"margin": 0.05, "one-shot HSE06 against r²SCAN+rVV10": {"on_each_member's_sign": {"agree": 3, "disagree": 0}, "on_each_pair's_order": {"agree": 3, "disagree": 0}, "mean_difference": 1.24, "mean_absolute_difference_as_percent_of_the_mean_size": 25.2, "mean_absolute_difference_in_changes_between_members_as_percent_of_their_mean_size": 9.8}}}, {"quantity": "the crystal's ionisation energy through the film's faces, as their mean, in eV", "methods_and_checks": ["Single points, in VASP unless another code is named, on r²SCAN+rVV10 structures that the learned potential PET-MAD searched, at 0 K with static nuclei. One-shot HSE06 is HSE06's energy and levels on r²SCAN+rVV10's orbitals, without self-consistency. The crystals' ionisation energies in HSE06, one-shot or self-consistent, against 9 from photoemission on oxides and GaN: 7% off on average (our mark is 10%), and 3 are too large in size; the changes between them are 71% off (mark 50%), and 24 of 27 go the right way. This missed our marks. A search with twice the effort, from another seed, found a lower form, by over 0.02 J/m², in 3 of 34 films with an ending or moved ions that keep their phase. The largest gain was 0.09 J/m², or 8% of their mean surface energy. The records give the forms so found, but a film with no such start may have missed as much. With hydrogen on the faces, the levels depend on which of several nearly tied arrangements is lowest. In 33 of our first 94 watered films with several forms, those within 0.1 eV of each other differed by over 0.5 eV in the vacuum's step, and by up to 1.9 eV, or 30% of an ionisation energy. One-shot gaps are wider than self-consistent ones by 10% in TiO2, 32% in CeO2, and within 5% of them in our other compounds that had both."], "members": [{"member": "HfO2", "note": "A film that we count as having left this phase is 0.14 J/m² lower in r²SCAN+rVV10. Any faces with which it leaves its phase are passed over, so its faces needn't be those that it has at other thicknesses. It was cut through a plane of cations, which left at least one face grooved or stepped, with its outer plane only partly filled. Its layers here are equal groups of cations in order of their heights as cut, and one may span two planes. It lies on another cut of the crystal than the one that breaks the fewest bonds, on which it ended higher or left its phase. Like films may lie on either cut, and a difference between them can be mainly due to that.", "r²SCAN+rVV10": 7.7, "one-shot HSE06": 8.41}, {"member": "ZrO2", "note": "A film that we count as having left this phase is 0.05 J/m² lower in r²SCAN+rVV10. It was cut through a plane of cations, which left at least one face grooved or stepped, with its outer plane only partly filled. Its layers here are equal groups of cations in order of their heights as cut, and one may span two planes. It lies on another cut of the crystal than the one that breaks the fewest bonds, on which it ended higher or left its phase. Like films may lie on either cut, and a difference between them can be mainly due to that.", "r²SCAN+rVV10": 7.74, "one-shot HSE06": 8.45}, {"member": "Hf0.5Zr0.5O2", "note": "A film that we count as having left this phase is 0.11 J/m² lower in r²SCAN+rVV10. Any faces with which it leaves its phase are passed over, so its faces needn't be those that it has at other thicknesses. It was cut through a plane of cations, which left at least one face grooved or stepped, with its outer plane only partly filled. Its layers here are equal groups of cations in order of their heights as cut, and one may span two planes. It lies on another cut of the crystal than the one that breaks the fewest bonds, on which it ended higher or left its phase. Like films may lie on either cut, and a difference between them can be mainly due to that. The bare film that its change counts from lies on another cut of the crystal, so that change includes rearranging the film from one cut to the other. The bare film that its change counts from is only metastable, 0.30 J/m² over one that has left the phase, in r²SCAN+rVV10.", "r²SCAN+rVV10": 7.73, "one-shot HSE06": 8.43}], "agreement": {"margin": 0.05, "one-shot HSE06 against r²SCAN+rVV10": {"on_each_member's_sign": {"agree": 3, "disagree": 0}, "on_each_pair's_order": {"agree": 0, "disagree": 0, "too_close_to_tell": 3}, "mean_difference": 0.707, "mean_absolute_difference_as_percent_of_the_mean_size": 9.1, "mean_absolute_difference_in_changes_between_members_as_percent_of_their_mean_size": null}}}, {"quantity": "the mean surface stress, in N/m", "methods_and_checks": ["Single points, in VASP unless another code is named, on r²SCAN+rVV10 structures that the learned potential PET-MAD searched, at 0 K with static nuclei. One-shot HSE06 is HSE06's energy and levels on r²SCAN+rVV10's orbitals, without self-consistency. It hasn't been checked against measurements. A search with twice the effort, from another seed, found a lower form, by over 0.02 J/m², in 3 of 34 films with an ending or moved ions that keep their phase. The largest gain was 0.09 J/m², or 8% of their mean surface energy. The records give the forms so found, but a film with no such start may have missed as much."], "members": [{"member": "HfO2", "note": "A film that we count as having left this phase is 0.14 J/m² lower in r²SCAN+rVV10. Any faces with which it leaves its phase are passed over, so its faces needn't be those that it has at other thicknesses. It was cut through a plane of cations, which left at least one face grooved or stepped, with its outer plane only partly filled. Its layers here are equal groups of cations in order of their heights as cut, and one may span two planes. It lies on another cut of the crystal than the one that breaks the fewest bonds, on which it ended higher or left its phase. Like films may lie on either cut, and a difference between them can be mainly due to that.", "r²SCAN+rVV10": 0.32}, {"member": "ZrO2", "note": "A film that we count as having left this phase is 0.05 J/m² lower in r²SCAN+rVV10. It was cut through a plane of cations, which left at least one face grooved or stepped, with its outer plane only partly filled. Its layers here are equal groups of cations in order of their heights as cut, and one may span two planes. It lies on another cut of the crystal than the one that breaks the fewest bonds, on which it ended higher or left its phase. Like films may lie on either cut, and a difference between them can be mainly due to that.", "r²SCAN+rVV10": 0.32}, {"member": "Hf0.5Zr0.5O2", "note": "A film that we count as having left this phase is 0.11 J/m² lower in r²SCAN+rVV10. Any faces with which it leaves its phase are passed over, so its faces needn't be those that it has at other thicknesses. It was cut through a plane of cations, which left at least one face grooved or stepped, with its outer plane only partly filled. Its layers here are equal groups of cations in order of their heights as cut, and one may span two planes. It lies on another cut of the crystal than the one that breaks the fewest bonds, on which it ended higher or left its phase. Like films may lie on either cut, and a difference between them can be mainly due to that. The bare film that its change counts from lies on another cut of the crystal, so that change includes rearranging the film from one cut to the other. The bare film that its change counts from is only metastable, 0.30 J/m² over one that has left the phase, in r²SCAN+rVV10.", "r²SCAN+rVV10": 0.33}]}]}